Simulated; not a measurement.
{"formula": "CrVO3", "space_group": "P1", "property": "relaxed structure and formation energy", "method": {"name": "r²SCAN+U (U = 1 eV on Cr and 1 eV on V)", "program": "dft", "known_error": "On oxides and halides with a U in our tests, it missed measured formation enthalpies by 0.03 eV per atom and volumes by 1% on average. Its competing phases and elements may have used any of our builds. Put on one zero, their energies agreed within 0.13 meV per atom in nine of ten, but about one magnetic run in fifty ended in another state."}, "notes": ["A learned potential took the relaxation's first steps, and DFT finished it. No distortion of lower symmetry was looked for, except any that an order of spins or orbitals brings, so the crystal may be unstable against one.", "The hull is built from a list of measured and predicted phases of these elements, in the same method. Most of those were relaxed by a learned potential and then loosely by DFT, which in a few left the potential's cell as it was.", "The energies of the metals with a U, and of O₂, F₂ and Cl₂, each have a shift that is fitted to measured formation enthalpies.", "A label such as Cr1 counts that element's sites, in the structure's order.", "The formation energy is relative to Cr's fitted energy, V's fitted energy and O₂'s fitted energy.", "Its gap is called direct or indirect in the zone of the magnetic cell, which is twice as large as the crystal's primitive cell and folds its bands.", "In our tests on oxides, the gap in r²SCAN with a U missed measured ones by 0.5 eV on average, and was about as often too wide as too narrow.", "r²SCAN+U can choose the wrong magnetic order, or give one to a crystal that really has none."], "caution": "Some of these results are doubtful; see the notes after them.", "structure": {"cell": {"a": 4.992, "b": 5.429, "c": 8.644, "alpha": 105.4, "beta": 90.03, "gamma": 117.37}, "sites": [["Cr", "1a", 0, 0, 0], ["Cr", "1a", 0.0398, 0.0834, 0.3488], ["Cr", "1a", 0.2496, 0.5006, 0.749], ["Cr", "1a", 0.4982, 0.001, 0.5012], ["V", "1a", 0.2964, 0.5931, 0.0989], ["V", "1a", 0.5461, 0.0936, 0.8485], ["V", "1a", 0.7441, 0.4913, 0.2511], ["V", "1a", 0.7931, 0.5924, 0.5994], ["O", "1a", 0.2004, 0.7946, 0.3009], ["O", "1a", 0.2387, 0.7911, 0.9504], ["O", "1a", 0.2486, 0.7935, 0.646], ["O", "1a", 0.2968, 0.2874, 0.2022], ["O", "1a", 0.294, 0.2914, 0.8942], ["O", "1a", 0.3339, 0.2883, 0.5488], ["O", "1a", 0.7022, 0.7882, 0.8007], ["O", "1a", 0.7423, 0.7961, 0.4535], ["O", "1a", 0.7436, 0.7937, 0.1457], ["O", "1a", 0.7968, 0.2893, 0.3964], ["O", "1a", 0.8019, 0.294, 0.7007], ["O", "1a", 0.8389, 0.289, 0.0499]], "relaxed_in": "r²SCAN+U (U = 1 eV on Cr and 1 eV on V)", "before_relaxation": {"source": "a calculated one from the Materials Project", "space_group": "P1", "cell": {"a": 5.018, "b": 5.405, "c": 8.688, "alpha": 105.57, "beta": 90.03, "gamma": 117.6}, "sites": [["Cr", "1a", 0, 0, 0], ["Cr", "1a", 0.0429, 0.0918, 0.3508], ["Cr", "1a", 0.2478, 0.5008, 0.7508], ["Cr", "1a", 0.4973, 0.0041, 0.5036], ["V", "1a", 0.3005, 0.6011, 0.1041], ["V", "1a", 0.5496, 0.1013, 0.8504], ["V", "1a", 0.745, 0.4944, 0.2517], ["V", "1a", 0.7964, 0.6016, 0.5982], ["O", "1a", 0.2022, 0.8011, 0.3045], ["O", "1a", 0.2431, 0.796, 0.9529], ["O", "1a", 0.2481, 0.799, 0.6485], ["O", "1a", 0.2971, 0.2919, 0.2034], ["O", "1a", 0.2975, 0.2976, 0.8978], ["O", "1a", 0.3392, 0.296, 0.5506], ["O", "1a", 0.7021, 0.7949, 0.8006], ["O", "1a", 0.7426, 0.8029, 0.4536], ["O", "1a", 0.7474, 0.7994, 0.1474], ["O", "1a", 0.7974, 0.2941, 0.3979], ["O", "1a", 0.8023, 0.3013, 0.7024], ["O", "1a", 0.8435, 0.2958, 0.0515]]}}, "values": {"formation_energy_eV_per_atom": -2.441, "energy_above_hull_meV_per_atom": 5, "band_gap_eV": 1.15, "gap_is_direct": true, "least_direct_gap_eV": 1.15, "density_g_per_cm3": 5.05, "volume_Å3_per_atom": 9.93, "magnetic_order": "antiferromagnetic", "kind_of_order_is_decided_in_this_method": true, "net_moment_μB_per_formula_unit": 0.0, "dimensions_of_bonding": 3, "is_polar": true, "nearest_neighbours_Å": {"Cr–O": 1.96, "V–O": 1.96}, "neighbours": {"Cr1, Cr2, Cr3 and Cr4": "6 O at 1.96 to 2.04 Å [CrO₆ octahedron, angles 81 to 99°]", "V1, V2, V3 and V4": "6 O at 1.96 to 2.09 Å [VO₆ octahedron, angles 79 to 101°]", "O1, O4, O8, O9 and O10": "2 Cr at 1.97 to 2.03 Å and 2 V at 1.96 to 2.08 Å", "O2, O3, O5, O7 and O11": "2 Cr at 1.96 to 2.04 Å and 2 V at 1.96 to 2.09 Å", "O6": "3 Cr (1 at 1.96, 1 at 1.97 and 1 at 2.03 Å) and 1 V at 2.08 Å", "O12": "3 V (1 at 1.97, 1 at 1.98 and 1 at 2.07 Å) and 1 Cr at 2.02 Å"}, "shortest_distances_of_other_pairs_Å": {"Cr–V": 2.72, "Cr–Cr": 2.9, "V–V": 2.9}, "lowest_mixture_of_other_formulas": [{"formula": "Cr2O3", "space_group": "R-3c", "share_of_atoms": 0.5, "formation_energy_eV_per_atom": -2.375, "structure_is_from": "the Materials Project"}, {"formula": "V2O3", "space_group": "C2/c", "share_of_atoms": 0.5, "formation_energy_eV_per_atom": -2.517, "structure_is_from": "the Materials Project"}], "energy_above_that_mixture_meV_per_atom": 5}, "notes_on_the_results": {"notes": ["Through its 6 O, each Cr shares a face with 1 V, edges with 0 to 3 Cr and 0 to 3 V, and corners with 1 to 7 Cr (Cr–O–Cr 122 to 135°) and 2 to 8 V. Through its 6 O, each V shares a face with 1 Cr, edges with 0 to 3 Cr and 0 to 3 V, and corners with 2 to 8 Cr and 1 to 7 V (V–O–V 121 to 132°).", "Another structure of this formula, one from the Materials Project in space group C2, lies 2 meV per atom above the crystal, which counts as a tie, and has nearly the same volume.", "Occupations of the d shells' natural orbitals, out of 1 for each spin, with U = 1 eV on Cr and 1 eV on V: Cr1, majority 0.98 × 2, 0.97, 0.32, 0.31 and minority 0.24, 0.23, 0.11, 0.09 × 2; Cr2, majority 0.98 × 2, 0.97, 0.32, 0.31 and minority 0.24 × 2, 0.10, 0.09 × 2; Cr3, majority 0.98 × 2, 0.97, 0.30 × 2 and minority 0.25, 0.24, 0.11, 0.09 × 2; Cr4, majority 0.98 × 2, 0.97, 0.33, 0.32 and minority 0.24, 0.23, 0.10, 0.09 × 2. Other sites are left out.", "The electrons with a U may settle in several states, and this is the lowest that a search found in this cell."]}, "run_times": {"relaxation_and_ground_state": ["The learned potential PET-OMat, first guess at the structure, which DFT may not use (20 atoms): 9 s on 4 vCPUs (AMD EPYC).", "r²SCAN+U single point, 57 runs (spin-polarised): from 11 s (20 atoms, 60 k-points, light settings) to 2.6 min (40 atoms, 112 k-points) on 16 vCPUs (AMD EPYC), summing to 23 min.", "r²SCAN+U single point (20 atoms, 60 k-points, light settings): 19 s on 4 vCPUs (AMD EPYC).", "r²SCAN+U search for the lowest filling of the orbitals, 2 runs (spin-polarised, light settings): 54 s (40 atoms, 8 k-points) and 3.0 min (20 atoms, 18 k-points) on 4 vCPUs (AMD EPYC).", "r²SCAN+U relaxation, 5 runs (spin-polarised): from 38 s (20 atoms, 60 k-points, 6 steps) to 94 s (40 atoms, 30 k-points, 7 steps) on 16 vCPUs (AMD EPYC), summing to 5.2 min.", "r²SCAN+U single point with band energies, 2 runs (40 atoms, 112 k-points, spin-polarised): 73 s (bands at 20 k-points) and 2.4 min (bands at 119 k-points) on 16 vCPUs (AMD EPYC).", "Together these used 8.7 vCPU-hours."]}}